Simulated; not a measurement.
{"formula": "Cu2InAlSe4", "space_group": "I-42m", "property": "second-order optical susceptibility", "method": {"name": "r²SCAN perturbation theory to third order, for the electrons at low frequency with the ions held", "program": "The DFT code, with our own scripts for the figures over directions", "known_error": "The error of these figures isn't known, since our tests against measurement counted no such run."}, "notes": ["The response has local fields but no excitons, and keeps r²SCAN's own gap, which is about 0.4 eV on its k-mesh, though a mesh can miss the band edges.", "Copper's filled 3d levels lie too high in r²SCAN, which often makes the gap far too narrow, so the electrons' response may be several times too large.", "A direction in square brackets is a lattice vector's.", "The remaining notes are on the crystal's structure and ground state.", "r²SCAN puts Cu's and Ag's filled d levels too high, so such a compound's gap is typically 0.6 to 1.1 eV too narrow, and can close."], "caution": "Some of these results are doubtful; see the notes after them.", "values": {"powder_d_pm_per_V": null, "largest_d_with_pump_and_harmonic_polarised_alike_pm_per_V": null}, "structure": {"cell": {"a": 5.694, "c": 11.354}, "sites": [["Cu", "4d", 0, 0.5, 0.25], ["In", "2a", 0, 0, 0], ["Al", "2b", 0, 0, 0.5], ["Se", "8i", 0.2341, 0.2341, 0.3673]], "relaxed_in": "r²SCAN", "starting_structure": "a calculated one from the Alexandria database"}, "ground_state": {"method": "r²SCAN", "program": "dft", "energy_above_hull_meV_per_atom": 5, "magnetic_order": "none"}, "notes_on_the_results": {"notes": ["This run failed a check, so its figures are only in these notes, as calculated, and aren't given as values. In r²SCAN the least direct gap is only 0.43 eV, under our limit of 0.7 eV, below which a response of third order depends strongly on the gap, and may not be converged.", "d = χ⁽²⁾/2 in pm/V, with x, y and z along a, b and c: d₁₄ = −27.3, and symmetry gives the rest.", "Kurtz and Perry's root mean square over orientations, as for a powder, is 23.1 pm/V. With the pump and its harmonic polarised alike, d reaches 31.6 pm/V, along [221].", "The electrons' refractive index at low frequency is 2.946 for light polarised across c and 2.976 along it. Miller's ratio, the powder's d over the cube of the mean susceptibility of 7.74, is 0.050 pm/V. The run bounds its own numerical error at 0.02 pm/V in an entry of d."]}, "run_times": {"this_property": ["r²SCAN DFPT Raman tensors and χ⁽²⁾ with their ground state (8 atoms, 4×4×4 k-mesh, 8×8×8 k-mesh for the density and further k-points of its own for the field's response): 8.7 min on 16 vCPUs (AMD EPYC)."]}}